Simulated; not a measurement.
{"formula": "Hg", "space_group": "Im-3m", "property": "Bader charges", "method": {"name": "r²SCAN, with Bader's analysis of the density", "program": "our DFT code", "known_error": "In our tests on over 100 crystals, our DFT code's and VASP's mean charges of an element differed by 0.01 e in the median, and by about 0.3 e at most, in perchlorates, where our DFT code's match a calculation with all the electrons."}, "notes": ["A Bader charge is not an oxidation state: in a salt it's usually smaller, and in an alloy it also counts how the atoms share the space.", "Our own script averages the atoms' charges, and gives any maximum of the density on a bond between two like atoms of a non-metal or metalloid to those atoms.", "Electrons between the atoms, as in an electride, count as an atom's unless the density has a maximum there.", "The values leave out spin–orbit coupling."], "structure": {"cell": {"a": 3.78}, "sites": [["Hg", "2a", 0, 0, 0]], "relaxed_in": "r²SCAN", "starting_structure": "a calculated one from the Materials Project"}, "values": {"mean_charges_e": {"Hg": 0.0}, "mean_basin_volumes_Å3": {"Hg": 27.0}}, "ground_state": {"method": "r²SCAN", "program": "our DFT code", "energy_above_hull_meV_per_atom": 0, "magnetic_order": "none"}, "notes_on_the_results": {"notes": ["The remaining notes are on the crystal's structure and ground state.", "The crystal's relaxation began in space group I-42d with 4 atoms in the primitive cell, and ended within 0.03 Å of the higher symmetry of space group Im-3m."]}, "run_times": {"this_property": ["Our DFT code, r²SCAN single point with Bader charges (1 atom, 20×20×20 k-mesh): 4 s on 4 vCPUs (AMD EPYC)."]}}